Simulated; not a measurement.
{"formula": "Ba2AsN2", "space_group": "C2/m", "property": "effective masses", "method": {"name": "r²SCAN+rVV10 without spin–orbit coupling or phonons, as the bare bands' conductivity masses, averaged over each edge's carriers at 300 K", "program": "The DFT code and BoltzTraP2 26.3.1", "known_error": "We have no test on magnets, whose masses depend strongly on the functional."}, "notes": ["A carrier's mass is the harmonic mean over directions.", "The distance to the next band is the least at one k-point, among the states within 0.1 eV of the edge.", "The moments are held in their order, which a real crystal may have lost at 300 K. Another order, even of nearly the same energy, can halve or double a heavy mass.", "The remaining notes are on the crystal's structure and ground state.", "r²SCAN+rVV10 can choose the wrong magnetic order, or give one to a crystal that really has none."], "caution": "Some of these results are doubtful; see the notes after them.", "structure": {"cell": {"a": 7.978, "b": 4.958, "c": 7.324, "beta": 110.43}, "sites": [["Ba", "4i", 0.2639, 0, 0.7508], ["As", "2a", 0, 0, 0], ["N", "4h", 0, 0.3815, 0.5]], "relaxed_in": "r²SCAN+rVV10", "starting_structure": "a calculated one from the Alexandria database"}, "values": {"electron_mass_mₑ": 0.61, "electron_masses_by_direction_mₑ": {"at 16° from [101]": 0.35, "along b": 0.57, "at 11° from [10−1]": 3.4}, "electron_density_of_states_mass_mₑ": 0.8, "effective_density_of_conduction_states_at_300_K_per_cm3": 1.8e+19, "distance_to_the_next_conduction_band_of_its_spin_eV": 0.4, "hole_mass_mₑ": 1.5, "hole_masses_by_direction_mₑ": {"at 10° from c": 1.1, "at 10° from the normal to the bc plane": 1.9, "along b": 2.1}, "hole_density_of_states_mass_mₑ": 1.7, "effective_density_of_valence_states_at_300_K_per_cm3": 5.7e+19, "distance_to_the_next_valence_band_of_its_spin_eV": 0.3}, "ground_state": {"method": "r²SCAN+rVV10", "program": "dft", "energy_above_hull_meV_per_atom": 85, "magnetic_order": "antiferromagnetic"}, "notes_on_the_results": {"notes": ["The gap of these bands, 0.31 eV, is well under HSE06's, 1.21, so their edges may be other states than the real ones, or have other shapes.", "The magnetic cell is twice as large as the crystal's primitive cell. That folds the bands, so the next band can be the same one, brought from another wavevector.", "The remaining notes are on the crystal's structure and ground state.", "The crystal's relaxation moved far from the starting structure.", "The crystal's relaxation began in space group C2/c with 10 atoms in the primitive cell, and ended within 0.03 Å of the higher symmetry of space group C2/m.", "In r²SCAN+rVV10, a gap as narrow as this crystal's is often half the real one, or less."]}, "run_times": {"this_property": ["r²SCAN+rVV10 single point with band energies, 5 runs (10 atoms, 160 k-points, spin-polarised): from 21 s (bands at 106 k-points) to 72 s (bands at 320 k-points) on 16 vCPUs, summing to 3.0 min.", "BoltzTraP2, band interpolation and Boltzmann transport (10 atoms, 10 bands, 643 irreducible k-points): 12 s on 4 vCPUs (AMD EPYC).", "Together these used 49 vCPU-minutes."]}}